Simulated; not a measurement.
{"series": "The (021) twin boundary in monoclinic crystals", "what_changes": "the crystal", "about": "These values are gathered from the members' own records, and the series may have further members that aren't given here. A pair of members is compared in the methods that have both. The methods disagree on it if two put it in opposite orders, each by more than any stated margin, and it's otherwise too close to tell if one is within that margin. Signs are counted likewise. A percentage is null where the mean size is within the margin. Agreement between methods doesn't show that they're right.", "quantities": [{"quantity": "the boundary's energy, in J/m²", "methods_and_checks": [{"for": ["HfO2"], "about": "DFT at 0 K in the DFT code, on the lowest form that a search with potentials found, but for any that was set aside. r²SCAN relaxed it, and HSE06 and PBEsol are single points, scaled to their own bulk volumes. The boundary has the crystal's own composition. The parted faces keep the boundary's repeat, with no larger reconstruction, and may keep part of the boundary. A larger repeat or a further search may find a weaker cut. Too few measurements could be compared to pass or fail our energies of oxides' boundaries. The mean error of r²SCAN was 0.83 J/m² for 2 loosely measured polycrystals, MgO and Al₂O₃ (45% of their size). Two or three ordered boundaries stood for each."}, {"for": ["ZrO2"], "about": "DFT at 0 K in the DFT code, on the lowest form that a search with potentials found, but for any that was set aside. r²SCAN relaxed it, and HSE06 and PBEsol are single points, scaled to their own bulk volumes. The boundary has the crystal's own composition. The parted faces keep the boundary's repeat, or a small multiple of it, with no larger reconstruction, and may keep part of the boundary. A larger repeat or a further search may find a weaker cut. Too few measurements could be compared to pass or fail our energies of oxides' boundaries. The mean error of r²SCAN was 0.83 J/m² for 2 loosely measured polycrystals, MgO and Al₂O₃ (45% of their size). Two or three ordered boundaries stood for each."}], "members": [{"member": "HfO2", "r²SCAN": 1.268, "HSE06": 1.268, "PBEsol": 1.213}, {"member": "ZrO2", "note": "Few or none of the search's random starts led straight to this form, so a lower one may well exist. The grains are distorted even in their middles (an atom's neighbours lie up to 0.18 Å from their places), so the two boundaries interact. ", "r²SCAN": 1.441, "HSE06": 1.461, "PBEsol": 1.393}], "agreement": {"margin": 0.02, "all methods": {"on_each_member's_sign": {"agree": 2, "disagree": 0}, "on_each_pair's_order": {"agree": 1, "disagree": 0}}, "HSE06 against r²SCAN": {"on_each_member's_sign": {"agree": 2, "disagree": 0}, "on_each_pair's_order": {"agree": 1, "disagree": 0}, "mean_difference": 0.01, "mean_absolute_difference_as_percent_of_the_mean_size": 0.7, "mean_absolute_difference_in_changes_between_members_as_percent_of_their_mean_size": 11.6}, "PBEsol against r²SCAN": {"on_each_member's_sign": {"agree": 2, "disagree": 0}, "on_each_pair's_order": {"agree": 1, "disagree": 0}, "mean_difference": -0.0515, "mean_absolute_difference_as_percent_of_the_mean_size": 3.8, "mean_absolute_difference_in_changes_between_members_as_percent_of_their_mean_size": 4.0}}}, {"quantity": "the work of separation, in J/m²", "methods_and_checks": [{"for": ["HfO2"], "about": "DFT at 0 K in the DFT code, on the lowest form that a search with potentials found, but for any that was set aside. r²SCAN relaxed it, and HSE06 and PBEsol are single points, scaled to their own bulk volumes. The boundary has the crystal's own composition. The parted faces keep the boundary's repeat, with no larger reconstruction, and may keep part of the boundary. A larger repeat or a further search may find a weaker cut. Too few measurements could be compared to pass or fail our energies of oxides' boundaries. The mean error of r²SCAN was 0.83 J/m² for 2 loosely measured polycrystals, MgO and Al₂O₃ (45% of their size). Two or three ordered boundaries stood for each."}, {"for": ["ZrO2"], "about": "DFT at 0 K in the DFT code, on the lowest form that a search with potentials found, but for any that was set aside. r²SCAN relaxed it, and HSE06 and PBEsol are single points, scaled to their own bulk volumes. The boundary has the crystal's own composition. The parted faces keep the boundary's repeat, or a small multiple of it, with no larger reconstruction, and may keep part of the boundary. A larger repeat or a further search may find a weaker cut. Too few measurements could be compared to pass or fail our energies of oxides' boundaries. The mean error of r²SCAN was 0.83 J/m² for 2 loosely measured polycrystals, MgO and Al₂O₃ (45% of their size). Two or three ordered boundaries stood for each."}], "members": [{"member": "HfO2", "r²SCAN": 2.41, "HSE06": 2.12, "PBEsol": 2.23}, {"member": "ZrO2", "note": "Few or none of the search's random starts led straight to this form, so a lower one may well exist. The grains are distorted even in their middles (an atom's neighbours lie up to 0.18 Å from their places), so the two boundaries interact. ", "r²SCAN": 2.22, "HSE06": 1.93, "PBEsol": 2.05}], "agreement": {"margin": 0.04, "all methods": {"on_each_member's_sign": {"agree": 2, "disagree": 0}, "on_each_pair's_order": {"agree": 1, "disagree": 0}}, "HSE06 against r²SCAN": {"on_each_member's_sign": {"agree": 2, "disagree": 0}, "on_each_pair's_order": {"agree": 1, "disagree": 0}, "mean_difference": -0.29, "mean_absolute_difference_as_percent_of_the_mean_size": 12.5, "mean_absolute_difference_in_changes_between_members_as_percent_of_their_mean_size": 0.0}, "PBEsol against r²SCAN": {"on_each_member's_sign": {"agree": 2, "disagree": 0}, "on_each_pair's_order": {"agree": 1, "disagree": 0}, "mean_difference": -0.175, "mean_absolute_difference_as_percent_of_the_mean_size": 7.6, "mean_absolute_difference_in_changes_between_members_as_percent_of_their_mean_size": 5.3}}}, {"quantity": "the excess volume, in Å³/Å²", "methods_and_checks": [{"for": ["HfO2"], "about": "DFT at 0 K in the DFT code, on the lowest form that a search with potentials found, but for any that was set aside. r²SCAN relaxed it, and HSE06 and PBEsol are single points, scaled to their own bulk volumes. The boundary has the crystal's own composition. The parted faces keep the boundary's repeat, with no larger reconstruction, and may keep part of the boundary. A larger repeat or a further search may find a weaker cut. Too few measurements could be compared to pass or fail our energies of oxides' boundaries. The mean error of r²SCAN was 0.83 J/m² for 2 loosely measured polycrystals, MgO and Al₂O₃ (45% of their size). Two or three ordered boundaries stood for each."}, {"for": ["ZrO2"], "about": "DFT at 0 K in the DFT code, on the lowest form that a search with potentials found, but for any that was set aside. r²SCAN relaxed it, and HSE06 and PBEsol are single points, scaled to their own bulk volumes. The boundary has the crystal's own composition. The parted faces keep the boundary's repeat, or a small multiple of it, with no larger reconstruction, and may keep part of the boundary. A larger repeat or a further search may find a weaker cut. Too few measurements could be compared to pass or fail our energies of oxides' boundaries. The mean error of r²SCAN was 0.83 J/m² for 2 loosely measured polycrystals, MgO and Al₂O₃ (45% of their size). Two or three ordered boundaries stood for each."}], "members": [{"member": "HfO2", "r²SCAN": 0.18}, {"member": "ZrO2", "note": "Few or none of the search's random starts led straight to this form, so a lower one may well exist. The grains are distorted even in their middles (an atom's neighbours lie up to 0.18 Å from their places), so the two boundaries interact. ", "r²SCAN": 0.13}]}]}